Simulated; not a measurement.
{"formula": "Y6Ir2Ge", "space_group": "Immm", "property": "optical response and colour of a metal", "method": {"name": "r²SCAN", "program": "dft", "known_error": "In our tests on 21 metals, its reflectance near 633 nm missed the measured one by 4 percentage points in the median, but by 19 to 28 in copper, TiN and AuAl₂, and in an earlier test by 38 in VN."}, "notes": ["The spectrum is that of independent particles, without local fields or spin–orbit coupling. The free electrons' damping isn't calculated, but taken as 0.1 eV. The transitions between bands are smeared by 0.1 eV, and their lifetimes, which would smooth peaks and dips, are left out.", "A reflectance is a flat surface's at normal incidence, and the colour is that of its mirror reflection in daylight. They and ε are means over polarisations. The film is free-standing and has that mean ε, and the sunlight is AM1.5G. The sphere is far smaller than the wavelength, and a value for a range is a mean over photon energy.", "The lowest plasmon is taken as the first energy at which ε₁ rises through zero with an ε₂ under 2, or under 5 if that zero is sharp. The strongest peak of energy loss can lie far higher. Over 8 eV ε₁ often grazes zero, so the plasmon can be many eV wide, and another zero could have counted. Its energy hasn't been tested against measurement."], "structure": {"cell": {"a": 9.424, "b": 9.605, "c": 10.165}, "sites": [["Y", "8l", 0, 0.3017, 0.2391], ["Y", "8m", 0.1894, 0, 0.1686], ["Y", "8n", 0.2769, 0.3226, 0], ["Ir", "4g", 0, 0.1661, 0], ["Ir", "4i", 0, 0, 0.3725], ["Ge", "2b", 0, 0.5, 0.5], ["Ge", "2d", 0.5, 0, 0.5]], "relaxed_in": "r²SCAN", "starting_structure": "a guess, made by putting other elements into a known structure and scaling its cell"}, "values": {"unscreened_plasma_energy_of_free_electrons_eV": 1.82, "least_unscreened_plasma_energy_over_polarisations_eV": 1.66, "polarisation_of_plasmon_and_onset": "along a", "lowest_plasmon_eV": 13.46, "interband_onset_eV": null, "reflectance_percent": {"450 nm": 47, "550 nm": 51, "633 nm": 52, "650 nm": 53}, "permittivity_at_633_nm": {"ε1": 0.92, "ε2": 19}, "interband_ε2": {"0.5 eV": 62, "0.75 eV": 41, "1 eV": 30, "1.25 eV": 27, "1.5 eV": 24, "2 eV": 19, "3 eV": 13, "5 eV": 7.2}, "colour_CIELAB": {"L*": 77, "a*": -1, "b*": 3, "C*": 3}, "sunlight_absorbed_by_an_opaque_piece_percent": 46, "daylight_through_a_10_nm_film_percent": 25, "width_of_hyperbolic_range_eV": 0.0, "absorption_of_a_small_sphere_in_water_um2_per_um3": {"400 to 700 nm": 16, "700 to 1350 nm": 5.4}, "mean_interband_ε2_from_800_to_2500_nm": 35}, "ground_state": {"method": "r²SCAN", "program": "dft", "energy_above_hull_meV_per_atom": 95, "magnetic_order": "none"}, "notes_on_the_results": {"notes": ["The free electrons' plasma energy is 1.82 eV (2.0 along a, 1.7 along b and 1.8 along c). The plasmon is given for light polarised along a, where the crystal conducts best. That polarisation's ε₁ first rises through zero at 0.12 eV, but with an ε₂ of 300 that is too damped to count as a plasmon. The lowest zero that is sharp, or has little loss, is the plasmon at 13.46 eV.", "For light polarised along a, the ε₂ of the transitions between bands is already over 1 at 0.3 eV, the lowest energy that is looked at, so no onset is given. A clear window, in which it stays under 1 just above the plasmon, is looked for only where the plasmon lies under 5 eV.", "At 633 nm, by axis, ε is 6.0 + 17i along a, −1.2 + 16i along b and −2.1 + 25i along c. Depending on the polarisation, it reflects 47% along a, 51% along b and 59% along c, a contrast of 12 points.", "The absorption of a small sphere of it in water has no strong, clear peak between 0.5 and 5 eV, but rises to 73 μm² per μm³ by 5 eV. The sphere's plasmon needs ε₁ near −3.5 and a small ε₂.", "From 1.35 eV to 3.29 eV, ε₁ is negative for one polarisation and positive for another, and that is the widest of several such stretches. But to count as hyperbolic it has to be larger in size than ε₂ in both, and no such range is 0.05 eV wide. Within that stretch it comes nearest at 2.43 eV, where ε is −1.1 + 15i along a, 2.5 + 15i along b and −3.2 + 19i along c."]}, "run_times": {"this_property": ["r²SCAN single point with independent-particle optics (18 atoms, 5×5×5 k-mesh, 322 bands, k·p interpolation between the k-points): 3.8 min on 16 vCPUs (Intel Xeon)."]}}